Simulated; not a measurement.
{"formula": "RbFe2S3", "space_group": "Cmcm", "property": "relaxed structure and formation energy", "method": {"name": "r²SCAN", "program": "dft", "known_error": "On compounds other than oxides and halides in our tests, it missed measured formation enthalpies by 0.06 eV per atom and volumes by 1.6% on average. Its competing phases and elements may have used any of our builds. Put on one zero, their energies agreed within 0.13 meV per atom in nine of ten, but about one magnetic run in fifty ended in another state."}, "notes": ["A learned potential took the relaxation's first steps, and DFT finished it. No distortion of lower symmetry was looked for, except any that an order of spins or orbitals brings, so the crystal may be unstable against one.", "The hull is built from a list of measured and predicted phases of these elements, in the same method. Most of those were relaxed by a learned potential and then loosely by DFT, which in a few left the potential's cell as it was.", "In our tests the cohesive energies of 22 transition metals missed by 0.4 eV per atom on average, and a compound carries its elements' errors in proportion.", "A label such as S1 counts that element's sites, in the structure's order.", "The formation energy is relative to bcc Rb, ferromagnetic bcc Fe and orthorhombic S₈.", "Our list of phases has no other structure of this formula, so none was compared.", "Its gap is called direct or indirect in the zone of the magnetic cell, which is twice as large as the crystal's primitive cell and folds its bands.", "r²SCAN can choose the wrong magnetic order, or give one to a crystal that really has none."], "caution": "Some of these results are doubtful; see the notes after them.", "structure": {"cell": {"a": 9.218, "b": 11.472, "c": 5.496}, "sites": [["Rb", "4c", 0, 0.1707, 0.25], ["Fe", "8e", 0.3553, 0, 0], ["S", "4c", 0, 0.6134, 0.25], ["S", "8g", 0.2257, 0.8911, 0.25]], "relaxed_in": "r²SCAN", "before_relaxation": {"source": "a measured one from the Crystallography Open Database", "space_group": "Cmcm", "cell": {"a": 9.22, "b": 11.243, "c": 5.445}, "sites": [["Rb", "4c", 0, 0.1687, 0.25], ["Fe", "8e", 0.3523, 0, 0], ["S", "4c", 0, 0.6151, 0.25], ["S", "8g", 0.2256, 0.8902, 0.25]]}}, "values": {"formation_energy_eV_per_atom": -0.932, "energy_above_hull_meV_per_atom": 0, "cohesive_energy_eV_per_atom": 4.09, "band_gap_eV": 1.38, "gap_is_direct": false, "least_direct_gap_eV": 1.42, "density_g_per_cm3": 3.35, "volume_Å3_per_atom": 24.22, "magnetic_order": "antiferromagnetic", "kind_of_order_is_decided_in_this_method": true, "net_moment_μB_per_formula_unit": 0.0, "dimensions_of_bonding": 3, "is_polar": false, "nearest_neighbours_Å": {"Fe–S": 2.21, "Rb–S": 3.52}, "neighbours": {"Rb": "10 S at 3.52 to 3.82 Å", "Fe": "4 S (2 at 2.21 and 2 at 2.32 Å) and 3 Fe (1 at 2.67 and 2 at 2.75 Å) [FeS₄ tetrahedron, angles 105 to 114°]", "S1": "4 Fe at 2.32 Å and 2 Rb at 3.70 Å", "S2": "2 Fe at 2.21 Å (77° apart) and 4 Rb (2 at 3.52, 1 at 3.58 and 1 at 3.82 Å)"}, "lowest_mixture_of_other_formulas": [{"formula": "RbFeS2", "space_group": "C2/c", "share_of_atoms": 0.667, "formation_energy_eV_per_atom": -1.061, "structure_is_from": "the Materials Project"}, {"formula": "FeS", "space_group": "P4/nmm", "share_of_atoms": 0.333, "formation_energy_eV_per_atom": -0.55, "structure_is_from": "the Materials Project"}], "energy_above_that_mixture_meV_per_atom": -41}, "measured": ["Measured at an unlisted temperature: a = 9.220 Å, b = 11.243 Å and c = 5.445 Å (Mitchell et al., Journal of Solid State Chemistry, 2004; COD 9013452). The relaxed volume is 3.0% larger. In the measured cell, the relaxed fractional coordinates put every atom within 0.03 Å of its measured place.", "Measured: volume 23.52 Å³/atom (diffraction)."], "notes_on_the_results": {"notes": ["Through its 4 S, Fe shares edges with 3 Fe, and corners with 2 Fe (Fe–S–Fe 112°). That count leaves out Rb.", "The relaxed crystal is itself among the listed phases, one from the Materials Project, and the Materials Project or the COD lists a sample in its space group.", "Without a U, the gap in r²SCAN of a compound with moments on an open d shell can be several times too narrow."]}, "run_times": {"relaxation_and_ground_state": ["r²SCAN single point, 2 runs (12 atoms): 11 s (180 k-points, light settings) and 14 s (45 k-points, spin-polarised) on 4 vCPUs (AMD EPYC).", "r²SCAN single point, 29 runs (spin-polarised): from 7 s (12 atoms, 192 k-points, light settings) to 25 s (24 atoms, 90 k-points, light settings) on 16 vCPUs (AMD EPYC), summing to 7.0 min.", "r²SCAN relaxation, 7 runs: from 7 s (12 atoms, 180 k-points, 2 steps) to 48 s (24 atoms, 32 k-points, spin-polarised, 9 steps) on 16 vCPUs (AMD EPYC), summing to 2.2 min.", "r²SCAN single point, 4 runs (spin-polarised, light settings): from 11 s (12 atoms, 180 k-points) to 29 s (24 atoms, 90 k-points) on 16 vCPUs (AMD EPYC), summing to 84 s.", "r²SCAN single point with band energies, 2 runs (24 atoms, 64 k-points, spin-polarised): 31 s (bands at 58 k-points) and 35 s (bands at 40 k-points) on 16 vCPUs (AMD EPYC).", "Together these used 3.1 vCPU-hours."]}}